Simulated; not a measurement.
{"material": "amorphous Si₀.₈Ga₀.₂O₁.₉ on Ge", "family": "amorphous insulators on silicon, germanium and other cubic channels", "design": {"channel": "Ge", "host": "Si", "guest": "Ga", "share": 0.2, "nitrogen": 0}, "what": "one periodic stack of amorphous Si₀.₈Ga₀.₂O₁.₉ and Ge(001), with two interfaces", "formula": "Ga10Ge88O111Si40", "method": "A stack is periodic, with two abrupt interfaces on Ge(001), and has no native oxide, interlayer, hydrogen or fixed charge. The insulator has just enough extra anions to take the electrons of the faces' cut bonds. The insulator was melted and quenched between the faces by the learned potential PET-MAD, with every mass set to 25 u, under restraints that keep the channel whole, its back bonds free of anions, the anions apart and the film unpolarised. Then r²SCAN relaxed it for up to about eight steps at one k-point, with the channel's inner planes held, and lined up the two sides by the potentials at their atoms. The insulator's edges are medians over 6 cells of the glass alone, which PET-MAD quenched and r²SCAN relaxed. They are from PBE0 with 1/ε∞ of exact exchange, in one snapshot of PET-MAD's zero-point and 300 K vibrations. The channel's edges are HSE06's at r²SCAN's lattice, with the valence edge raised as spin–orbit coupling raises r²SCAN's. The code is our DFT code, but for the channel's lattice and spin–orbit shift and the glass's ε∞, which are VASP's.", "check_against_measurements": {"summary": "This method failed its check, against internal photoemission from one group on 12 channels and photoemission from seven groups on silicon. Between channels, a change in the insulator's conduction edge over the channel's valence edge was 0.68 eV off (root mean square), where 0.5 was allowed and predicting no change gives 0.70. A change of insulator was 0.69 eV off for electrons, against 0.64, and 0.87 for holes, against 0.92. Without silica, both were about twice as far off as predicting no change. Against internal photoemission, the conduction edges of insulators other than silica lay 0.5 eV too low on silicon, on average, and 0.5 eV too high on germanium. Barriers for holes were 0.7 eV too high on average, and Al₂O₃'s and HfO₂'s on silicon 0.9 to 2.3 eV too high. Nine of the alloy channels weren't compared, SiGe among them. The channel's gap, which the barrier for electrons subtracts, is unchecked, as are the density, the permittivity and the bonds.", "properties": {}}, "caveats": ["The potential feels no long-range field, and it sets where the ions near the interface end up, and so the interface's dipole. Melting eight pairs again in r²SCAN moved their mean barriers by up to 0.7 eV, and the standard errors leave that out.", "A stack has a gap if r²SCAN gives it over 0.3 eV at its one k-point. The others are averaged in, and the mean is unsound if they are the majority.", "By our own rule, a cell is partly crystallised if its cations' strongest Bragg peak is over half a perfect crystal's. Glassy ones have 0.15 to 0.4 of it, and some lie between.", "The hybrid's gaps of these glasses can miss those of real films by about 2 eV either way. Silica's is 9.9 eV against a measured 8.9 (Afanas'ev and Stesmans, 2000)."], "this_stack": {"electron_barrier_ev": 2.196, "hole_barrier_ev": 5.405, "r2scan_gap_at_one_k_point_ev": 0.861}, "mean_of_all_stacks": {"electron_barrier_ev": 3.318, "hole_barrier_ev": 4.284, "percent_with_a_gap": 90.0}, "partly_crystallised": false, "strongest_bragg_peak_of_the_cations": 0.174, "mean_atom_of_the_channel_faces": {"bonds_to_insulator_anions": 2.125, "bonds_to_insulator_cations": 0.0, "bonds_along_the_face": 0.0, "share_with_under_four_bonds": 0.0}, "largest_force_left_ev_angstrom": 0.25, "quench_ps": 13.8, "structure_from_learned_potential": {"lattice_angstrom": [[11.361, 0.0, 0.0], [0.0, 11.361, 0.0], [0.0, 0.0, 34.086]], "sites_fractional": [["Ge", 0.0162, 0.0072, 0.4195], ["Ge", 0.2369, 0.2163, 0.4179], ["Ge", 0.0309, 0.5377, 0.4196], ["Ge", 0.2517, 0.7238, 0.408], ["Ge", 0.5155, 0.0222, 0.4155], ["Ge", 0.7263, 0.2265, 0.4167], ["Ge", 0.4894, 0.4586, 0.4188], ["Ge", 0.7534, 0.7443, 0.4242], ["Ge", 0.127, 0.3724, 0.381], ["Ge", 0.3752, 0.1226, 0.3726], ["Ge", 0.1269, 0.8706, 0.3754], ["Ge", 0.3847, 0.6011, 0.373], ["Ge", 0.63, 0.3677, 0.3736], ["Ge", 0.872, 0.1164, 0.3783], ["Ge", 0.6306, 0.8733, 0.3795], ["Ge", 0.877, 0.6278, 0.3768], ["Ge", 0.9975, 0.2494, 0.3372], ["Ge", 0.2487, 0.9971, 0.3332], ["Ge", 0.9983, 0.7513, 0.3338], ["Ge", 0.2455, 0.4913, 0.3337], ["Ge", 0.4987, 0.2507, 0.3325], ["Ge", 0.7488, 0.9966, 0.3348], ["Ge", 0.504, 0.7468, 0.3362], ["Ge", 0.7521, 0.5014, 0.3345], ["Ge", 0.125, 0.125, 0.2916], ["Ge", 0.375, 0.375, 0.2916], ["Ge", 0.125, 0.625, 0.2916], ["Ge", 0.375, 0.875, 0.2916], ["Ge", 0.625, 0.125, 0.2916], ["Ge", 0.875, 0.375, 0.2916], ["Ge", 0.625, 0.625, 0.2916], ["Ge", 0.875, 0.875, 0.2916], ["Ge", 0.0, 0.0, 0.25], ["Ge", 0.25, 0.25, 0.25], ["Ge", 0.0, 0.5, 0.25], ["Ge", 0.25, 0.75, 0.25], ["Ge", 0.5, 0.0, 0.25], ["Ge", 0.75, 0.25, 0.25], ["Ge", 0.5, 0.5, 0.25], ["Ge", 0.75, 0.75, 0.25], ["Ge", 0.125, 0.375, 0.2083], ["Ge", 0.375, 0.125, 0.2083], ["Ge", 0.125, 0.875, 0.2083], ["Ge", 0.375, 0.625, 0.2083], ["Ge", 0.625, 0.375, 0.2083], ["Ge", 0.875, 0.125, 0.2083], ["Ge", 0.625, 0.875, 0.2083], ["Ge", 0.875, 0.625, 0.2083], ["Ge", 0.0, 0.25, 0.1666], ["Ge", 0.25, 0.0, 0.1666], ["Ge", 0.0, 0.75, 0.1666], ["Ge", 0.25, 0.5, 0.1666], ["Ge", 0.5, 0.25, 0.1666], ["Ge", 0.75, 0.0, 0.1666], ["Ge", 0.5, 0.75, 0.1666], ["Ge", 0.75, 0.5, 0.1666], ["Ge", 0.125, 0.125, 0.125], ["Ge", 0.375, 0.375, 0.125], ["Ge", 0.125, 0.625, 0.125], ["Ge", 0.375, 0.875, 0.125], ["Ge", 0.625, 0.125, 0.125], ["Ge", 0.875, 0.375, 0.125], ["Ge", 0.625, 0.625, 0.125], ["Ge", 0.875, 0.875, 0.125], ["Ge", 0.9917, 0.0104, 0.0827], ["Ge", 0.2488, 0.2581, 0.0843], ["Ge", 0.0102, 0.4967, 0.0819], ["Ge", 0.2428, 0.7567, 0.0825], ["Ge", 0.502, 0.0014, 0.0826], ["Ge", 0.7497, 0.2499, 0.0807], ["Ge", 0.4967, 0.5099, 0.0834], ["Ge", 0.7561, 0.741, 0.0852], ["Ge", 0.13, 0.369, 0.0367], ["Ge", 0.3883, 0.1517, 0.0447], ["Ge", 0.1244, 0.8947, 0.043], ["Ge", 0.3719, 0.638, 0.0412], ["Ge", 0.6398, 0.4011, 0.0439], ["Ge", 0.8755, 0.1301, 0.0342], ["Ge", 0.629, 0.8621, 0.0462], ["Ge", 0.8912, 0.6313, 0.0429], ["Ge", 0.0203, 0.239, 0.9885], ["Ge", 0.2467, 0.0408, 0.0079], ["Ge", 0.9751, 0.7933, 0.0031], ["Ge", 0.274, 0.4938, 0.9993], ["Ge", 0.4997, 0.302, 0.0022], ["Ge", 0.7489, 0.9744, 0.0021], ["Ge", 0.5134, 0.7432, 0.9989], ["Ge", 0.8081, 0.475, 0.003], ["Si", 0.4986, 0.917, 0.7837], ["Si", 0.1401, 0.2521, 0.9065], ["Si", 0.4648, 0.7561, 0.7178], ["Si", 0.1593, 0.9813, 0.5839], ["Ga", 0.6294, 0.522, 0.8049], ["O", 0.1452, 0.8927, 0.6197], ["O", 0.515, 0.2539, 0.7357], ["O", 0.503, 0.4743, 0.7631], ["O", 0.2272, 0.5605, 0.9545], ["Si", 0.5493, 0.3873, 0.726], ["O", 0.9573, 0.7285, 0.6296], ["O", 0.3955, 0.4054, 0.9752], ["O", 0.8778, 0.2737, 0.6943], ["O", 0.0508, 0.7671, 0.4952], ["Ga", 0.0475, 0.6673, 0.8058], ["O", 0.269, 0.4628, 0.7452], ["O", 0.3961, 0.6999, 0.5787], ["O", 0.1394, 0.139, 0.8764], ["Si", 0.0175, 0.9913, 0.7294], ["Si", 0.1258, 0.647, 0.9359], ["O", 0.0733, 0.7352, 0.9683], ["O", 0.9167, 0.4187, 0.5362], ["Si", 0.491, 0.5589, 0.6619], ["O", 0.0606, 0.3568, 0.7315], ["O", 0.5988, 0.263, 0.9638], ["Si", 0.0527, 0.6221, 0.6266], ["O", 0.0613, 0.5716, 0.7585], ["Si", 0.3079, 0.6102, 0.6017], ["O", 0.1585, 0.7613, 0.823], ["Ga", 0.8427, 0.4171, 0.481], ["O", 0.7001, 0.6295, 0.7714], ["O", 0.5795, 0.5337, 0.6265], ["Ga", 0.7903, 0.3699, 0.8569], ["O", 0.5551, 0.6567, 0.5209], ["O", 0.6884, 0.3939, 0.7197], ["O", 0.7357, 0.9339, 0.8777], ["O", 0.5274, 0.0528, 0.6977], ["O", 0.4826, 0.2249, 0.5079], ["O", 0.1361, 0.3708, 0.879], ["O", 0.0891, 0.588, 0.6713], ["Si", 0.2528, 0.9879, 0.7661], ["Si", 0.8882, 0.534, 0.565], ["Si", 0.3829, 0.2849, 0.4814], ["Si", 0.6179, 0.3235, 0.921], ["O", 0.5919, 0.4646, 0.9225], ["O", 0.47, 0.0381, 0.916], ["Si", 0.0902, 0.9044, 0.4983], ["O", 0.8612, 0.5034, 0.6877], ["Si", 0.7904, 0.3841, 0.6856], ["O", 0.1504, 0.6294, 0.4325], ["O", 0.241, 0.9315, 0.8665], ["Si", 0.0463, 0.3806, 0.5157], ["O", 0.729, 0.3639, 0.6432], ["O", 0.3449, 0.2184, 0.5899], ["O", 0.3553, 0.9005, 0.7845], ["Si", 0.5713, 0.1228, 0.7363], ["O", 0.947, 0.5665, 0.4655], ["Si", 0.8178, 0.0972, 0.7713], ["O", 0.0211, 0.55, 0.8455], ["Si", 0.3868, 0.0778, 0.6017], ["O", 0.5792, 0.6137, 0.9803], ["O", 0.1075, 0.2761, 0.5386], ["Si", 0.9716, 0.2449, 0.7286], ["O", 0.3004, 0.9959, 0.5749], ["O", 0.8351, 0.7697, 0.4687], ["O", 0.3612, 0.5844, 0.6446], ["O", 0.4944, 0.8247, 0.9548], ["Si", 0.4921, 0.9684, 0.9565], ["O", 0.9376, 0.3276, 0.842], ["O", 0.8972, 0.7233, 0.8028], ["O", 0.6311, 0.6706, 0.4447], ["O", 0.1089, 0.1294, 0.4149], ["O", 0.1752, 0.728, 0.9008], ["O", 0.7642, 0.06, 0.813], ["O", 0.5193, 0.0902, 0.5863], ["Si", 0.82, 0.6929, 0.7658], ["Si", 0.9325, 0.5908, 0.8849], ["O", 0.3719, 0.99, 0.981], ["Si", 0.4085, 0.5994, 0.8508], ["O", 0.3242, 0.6211, 0.5115], ["O", 0.6221, 0.0124, 0.9722], ["O", 0.3608, 0.1325, 0.856], ["Si", 0.6695, 0.0004, 0.8425], ["O", 0.4083, 0.835, 0.5154], ["Ga", 0.9742, 0.5941, 0.7072], ["O", 0.9886, 0.5245, 0.5988], ["O", 0.3783, 0.6671, 0.7419], ["O", 0.0295, 0.2571, 0.9366], ["O", 0.0209, 0.5612, 0.9208], ["O", 0.8156, 0.5186, 0.8783], ["O", 0.5361, 0.671, 0.6879], ["Si", 0.2334, 0.7893, 0.8624], ["O", 0.3642, 0.7331, 0.8593], ["O", 0.111, 0.1083, 0.5988], ["O", 0.0909, 0.9421, 0.544], ["O", 0.5924, 0.111, 0.8573], ["O", 0.3389, 0.5574, 0.8104], ["O", 0.3607, 0.0457, 0.6472], ["O", 0.1334, 0.3961, 0.8035], ["O", 0.1385, 0.1189, 0.9829], ["Si", 0.2693, 0.5002, 0.5277], ["O", 0.976, 0.9268, 0.6902], ["O", 0.3956, 0.8569, 0.6929], ["O", 0.6608, 0.6948, 0.9127], ["O", 0.5814, 0.9014, 0.8221], ["Ga", 0.5123, 0.2314, 0.5599], ["O", 0.2669, 0.2679, 0.9273], ["O", 0.546, 0.8261, 0.7499], ["O", 0.7525, 0.3061, 0.4589], ["O", 0.274, 0.1988, 0.4683], ["O", 0.5196, 0.4944, 0.4679], ["Si", 0.3709, 0.5437, 0.765], ["O", 0.8822, 0.7157, 0.7255], ["Si", 0.6157, 0.588, 0.4841], ["O", 0.8984, 0.2159, 0.7688], ["O", 0.7613, 0.5147, 0.5835], ["O", 0.7836, 0.5429, 0.9571], ["Si", 0.9315, 0.6896, 0.4924], ["O", 0.896, 0.3534, 0.9942], ["O", 0.3702, 0.5113, 0.8855], ["Si", 0.4764, 0.1364, 0.8824], ["Si", 0.6664, 0.4357, 0.6074], ["Ga", 0.1915, 0.2252, 0.5773], ["Ga", 0.7663, 0.7881, 0.8912], ["O", 0.4403, 0.9881, 0.4593], ["Si", 0.1347, 0.443, 0.7594], ["Si", 0.3555, 0.8843, 0.4747], ["O", 0.8558, 0.8731, 0.979], ["O", 0.3543, 0.7811, 0.4418], ["O", 0.7353, 0.5267, 0.497], ["O", 0.4926, 0.2762, 0.8984], ["Si", 0.2349, 0.0661, 0.8506], ["O", 0.5985, 0.3492, 0.5782], ["O", 0.5175, 0.0552, 0.7738], ["O", 0.1315, 0.9278, 0.7497], ["O", 0.049, 0.1285, 0.7193], ["O", 0.4115, 0.3299, 0.4356], ["O", 0.4788, 0.4417, 0.6892], ["Si", 0.4247, 0.7038, 0.532], ["O", 0.7123, 0.1176, 0.7396], ["O", 0.622, 0.1216, 0.4336], ["O", 0.1753, 0.6581, 0.6052], ["O", 0.9012, 0.6501, 0.5373], ["O", 0.6938, 0.3856, 0.8152], ["O", 0.0013, 0.9813, 0.4708], ["O", 0.9951, 0.3479, 0.4732], ["O", 0.3101, 0.047, 0.7262], ["O", 0.1294, 0.497, 0.5186], ["O", 0.5455, 0.6036, 0.8397], ["Si", 0.3958, 0.0008, 0.6907], ["Ga", 0.0193, 0.8609, 0.6471], ["Si", 0.6556, 0.5825, 0.9407], ["O", 0.7323, 0.2856, 0.8984], ["Si", 0.0538, 0.4026, 0.8425], ["O", 0.2204, 0.9254, 0.4804], ["O", 0.9107, 0.7311, 0.8844], ["O", 0.2968, 0.4905, 0.5747], ["Ga", 0.3637, 0.3891, 0.9174], ["O", 0.3269, 0.3875, 0.508], ["O", 0.2124, 0.0705, 0.803], ["O", 0.9038, 0.9889, 0.7584]]}, "structure_after_r2scan": {"lattice_angstrom": [[11.361, 0.0, 0.0], [0.0, 11.361, 0.0], [0.0, 0.0, 34.086]], "sites_fractional": [["Ge", 0.0089, 0.0102, 0.4115], ["Ge", 0.2317, 0.2163, 0.411], ["Ge", 0.0396, 0.5131, 0.4189], ["Ge", 0.2402, 0.7217, 0.4105], ["Ge", 0.5173, 0.0333, 0.4166], ["Ge", 0.7266, 0.2335, 0.4145], ["Ge", 0.4789, 0.4651, 0.4164], ["Ge", 0.7511, 0.7462, 0.4219], ["Ge", 0.1332, 0.373, 0.3745], ["Ge", 0.3791, 0.1219, 0.3714], ["Ge", 0.1233, 0.8657, 0.3744], ["Ge", 0.3777, 0.6092, 0.3732], ["Ge", 0.6264, 0.3753, 0.3737], ["Ge", 0.8647, 0.1209, 0.3743], ["Ge", 0.6276, 0.8778, 0.3808], ["Ge", 0.8805, 0.6195, 0.3787], ["Ge", 0.9976, 0.2501, 0.3346], ["Ge", 0.2493, 0.9949, 0.3329], ["Ge", 0.9956, 0.7458, 0.3333], ["Ge", 0.2492, 0.4963, 0.3311], ["Ge", 0.4999, 0.2527, 0.3319], ["Ge", 0.744, 0.9952, 0.3333], ["Ge", 0.5032, 0.7491, 0.3359], ["Ge", 0.7527, 0.5025, 0.3338], ["Ge", 0.125, 0.125, 0.2916], ["Ge", 0.375, 0.375, 0.2916], ["Ge", 0.125, 0.625, 0.2916], ["Ge", 0.375, 0.875, 0.2916], ["Ge", 0.625, 0.125, 0.2916], ["Ge", 0.875, 0.375, 0.2916], ["Ge", 0.625, 0.625, 0.2916], ["Ge", 0.875, 0.875, 0.2916], ["Ge", 0.0, 0.0, 0.25], ["Ge", 0.25, 0.25, 0.25], ["Ge", 0.0, 0.5, 0.25], ["Ge", 0.25, 0.75, 0.25], ["Ge", 0.5, 0.0, 0.25], ["Ge", 0.75, 0.25, 0.25], ["Ge", 0.5, 0.5, 0.25], ["Ge", 0.75, 0.75, 0.25], ["Ge", 0.125, 0.375, 0.2083], ["Ge", 0.375, 0.125, 0.2083], ["Ge", 0.125, 0.875, 0.2083], ["Ge", 0.375, 0.625, 0.2083], ["Ge", 0.625, 0.375, 0.2083], ["Ge", 0.875, 0.125, 0.2083], ["Ge", 0.625, 0.875, 0.2083], ["Ge", 0.875, 0.625, 0.2083], ["Ge", 0.0, 0.25, 0.1666], ["Ge", 0.25, 0.0, 0.1666], ["Ge", 0.0, 0.75, 0.1666], ["Ge", 0.25, 0.5, 0.1666], ["Ge", 0.5, 0.25, 0.1666], ["Ge", 0.75, 0.0, 0.1666], ["Ge", 0.5, 0.75, 0.1666], ["Ge", 0.75, 0.5, 0.1666], ["Ge", 0.125, 0.125, 0.125], ["Ge", 0.375, 0.375, 0.125], ["Ge", 0.125, 0.625, 0.125], ["Ge", 0.375, 0.875, 0.125], ["Ge", 0.625, 0.125, 0.125], ["Ge", 0.875, 0.375, 0.125], ["Ge", 0.625, 0.625, 0.125], ["Ge", 0.875, 0.875, 0.125], ["Ge", 0.9952, 0.0054, 0.0817], ["Ge", 0.2489, 0.2557, 0.0846], ["Ge", 0.008, 0.4961, 0.0818], ["Ge", 0.2422, 0.7531, 0.0827], ["Ge", 0.502, 0.9985, 0.0834], ["Ge", 0.7494, 0.2473, 0.0808], ["Ge", 0.4971, 0.5068, 0.0835], ["Ge", 0.7551, 0.7399, 0.0858], ["Ge", 0.1217, 0.36, 0.0372], ["Ge", 0.3829, 0.1412, 0.0453], ["Ge", 0.1239, 0.8841, 0.0404], ["Ge", 0.3633, 0.626, 0.0411], ["Ge", 0.632, 0.3918, 0.0428], ["Ge", 0.8687, 0.1203, 0.0345], ["Ge", 0.6215, 0.8531, 0.0466], ["Ge", 0.8822, 0.6251, 0.0425], ["Ge", 0.009, 0.2294, 0.9908], ["Ge", 0.2452, 0.0341, 0.0064], ["Ge", 0.9686, 0.7821, 0.0023], ["Ge", 0.2617, 0.4812, 0.999], ["Ge", 0.4888, 0.2902, 0.0026], ["Ge", 0.7421, 0.9628, 0.003], ["Ge", 0.5054, 0.7286, 0.0008], ["Ge", 0.7964, 0.4695, 0.0025], ["Si", 0.4685, 0.9007, 0.7804], ["Si", 0.118, 0.2287, 0.9071], ["Si", 0.4279, 0.7407, 0.7139], ["Si", 0.0976, 0.0214, 0.5775], ["Ga", 0.6035, 0.4946, 0.8021], ["O", 0.0695, 0.9434, 0.6148], ["O", 0.5001, 0.2372, 0.7283], ["O", 0.4819, 0.4524, 0.7575], ["O", 0.2054, 0.5388, 0.9536], ["Si", 0.5356, 0.3714, 0.7199], ["O", 0.9445, 0.7135, 0.6193], ["O", 0.3797, 0.3887, 0.9743], ["O", 0.8544, 0.2405, 0.6898], ["O", 0.0281, 0.7809, 0.4936], ["Ga", 0.0264, 0.6319, 0.8017], ["O", 0.2465, 0.4321, 0.7413], ["O", 0.3888, 0.7114, 0.5755], ["O", 0.1203, 0.1087, 0.8798], ["Si", 0.9948, 0.9508, 0.7266], ["Si", 0.1034, 0.6228, 0.9339], ["O", 0.0515, 0.7154, 0.9648], ["O", 0.9113, 0.4283, 0.5238], ["Si", 0.4824, 0.5497, 0.6566], ["O", 0.0448, 0.3124, 0.7282], ["O", 0.583, 0.2455, 0.9633], ["Si", 0.0459, 0.6129, 0.6195], ["O", 0.0386, 0.5367, 0.753], ["Si", 0.3033, 0.6113, 0.5943], ["O", 0.1349, 0.7277, 0.8195], ["Ga", 0.8159, 0.4526, 0.4763], ["O", 0.6713, 0.6064, 0.7695], ["O", 0.5893, 0.5347, 0.6266], ["Ga", 0.7659, 0.3425, 0.8537], ["O", 0.54, 0.687, 0.5146], ["O", 0.6759, 0.38, 0.7147], ["O", 0.713, 0.9069, 0.8717], ["O", 0.4875, 0.0323, 0.6938], ["O", 0.425, 0.2608, 0.5134], ["O", 0.1058, 0.3379, 0.8758], ["O", 0.0744, 0.58, 0.6648], ["Si", 0.2235, 0.972, 0.7678], ["Si", 0.8812, 0.5298, 0.5591], ["Si", 0.3518, 0.3068, 0.4765], ["Si", 0.5985, 0.3018, 0.92], ["O", 0.5706, 0.4432, 0.9214], ["O", 0.4844, 0.0053, 0.9107], ["Si", 0.0652, 0.9199, 0.4933], ["O", 0.8649, 0.4657, 0.6808], ["Si", 0.7777, 0.3582, 0.6807], ["O", 0.1456, 0.6192, 0.4354], ["O", 0.2144, 0.901, 0.8633], ["Si", 0.0487, 0.4153, 0.505], ["O", 0.7135, 0.3424, 0.6387], ["O", 0.2994, 0.2403, 0.5959], ["O", 0.3264, 0.8831, 0.784], ["Si", 0.5424, 0.1012, 0.7311], ["O", 0.9103, 0.5861, 0.4639], ["Si", 0.7895, 0.0606, 0.7639], ["O", 0.9978, 0.5192, 0.8422], ["Si", 0.3335, 0.0944, 0.6036], ["O", 0.5598, 0.5975, 0.9788], ["O", 0.1135, 0.3097, 0.5266], ["Si", 0.9498, 0.2058, 0.7228], ["O", 0.2421, 0.0293, 0.574], ["O", 0.8093, 0.7864, 0.4696], ["O", 0.3574, 0.5646, 0.6349], ["O", 0.4721, 0.8145, 0.9589], ["Si", 0.4853, 0.9569, 0.9554], ["O", 0.9102, 0.2986, 0.8358], ["O", 0.8784, 0.6897, 0.796], ["O", 0.6312, 0.66, 0.4393], ["O", 0.1023, 0.132, 0.4085], ["O", 0.1526, 0.6986, 0.8975], ["O", 0.7396, 0.0257, 0.806], ["O", 0.4668, 0.1036, 0.5884], ["Si", 0.7943, 0.6599, 0.7609], ["Si", 0.9101, 0.5632, 0.8818], ["O", 0.3622, 0.0097, 0.9716], ["Si", 0.3841, 0.5699, 0.8475], ["O", 0.3093, 0.6558, 0.5069], ["O", 0.6152, 0.9966, 0.972], ["O", 0.3414, 0.0999, 0.8588], ["Si", 0.6453, 0.9761, 0.8376], ["O", 0.392, 0.8653, 0.5158], ["Ga", 0.9608, 0.5725, 0.7012], ["O", 0.9903, 0.5135, 0.5901], ["O", 0.3488, 0.6419, 0.737], ["O", 0.0102, 0.2364, 0.938], ["O", 0.9984, 0.5373, 0.918], ["O", 0.7936, 0.49, 0.8752], ["O", 0.5072, 0.6653, 0.6835], ["Si", 0.2088, 0.7588, 0.8589], ["O", 0.3401, 0.7037, 0.8555], ["O", 0.0515, 0.1534, 0.5871], ["O", 0.0454, 0.9703, 0.5372], ["O", 0.5736, 0.0935, 0.8502], ["O", 0.319, 0.5297, 0.8058], ["O", 0.3103, 0.0415, 0.6474], ["O", 0.1095, 0.3674, 0.7999], ["O", 0.1277, 0.1091, 0.9854], ["Si", 0.2536, 0.5311, 0.5175], ["O", 0.9888, 0.8557, 0.6922], ["O", 0.3516, 0.8413, 0.6906], ["O", 0.6371, 0.6738, 0.9106], ["O", 0.5522, 0.881, 0.8179], ["Ga", 0.4683, 0.2463, 0.5632], ["O", 0.2447, 0.2527, 0.9266], ["O", 0.5097, 0.8103, 0.7457], ["O", 0.7929, 0.3159, 0.4524], ["O", 0.2526, 0.2129, 0.4628], ["O", 0.4898, 0.5145, 0.4656], ["Si", 0.3472, 0.5173, 0.7601], ["O", 0.8471, 0.6744, 0.7189], ["Si", 0.5931, 0.6001, 0.481], ["O", 0.8768, 0.1743, 0.7626], ["O", 0.7626, 0.4909, 0.5801], ["O", 0.7637, 0.5261, 0.955], ["Si", 0.9078, 0.7042, 0.4915], ["O", 0.8928, 0.3549, 0.9946], ["O", 0.3441, 0.4804, 0.8813], ["Si", 0.4655, 0.1105, 0.8803], ["Si", 0.6588, 0.4274, 0.6047], ["Ga", 0.1587, 0.2564, 0.5719], ["Ga", 0.7423, 0.7621, 0.8869], ["O", 0.4231, 0.0074, 0.4576], ["Si", 0.1119, 0.4077, 0.755], ["Si", 0.3375, 0.905, 0.4735], ["O", 0.8481, 0.8632, 0.9796], ["O", 0.3393, 0.7969, 0.4424], ["O", 0.6962, 0.5247, 0.5005], ["O", 0.4746, 0.2494, 0.8978], ["Si", 0.2134, 0.0396, 0.8523], ["O", 0.5721, 0.3538, 0.5776], ["O", 0.4874, 0.039, 0.7695], ["O", 0.1012, 0.9089, 0.7551], ["O", 0.0176, 0.085, 0.7107], ["O", 0.4145, 0.3292, 0.4334], ["O", 0.4687, 0.4304, 0.6831], ["Si", 0.4121, 0.7314, 0.5286], ["O", 0.6831, 0.0858, 0.733], ["O", 0.623, 0.1335, 0.4361], ["O", 0.1709, 0.6593, 0.6016], ["O", 0.8796, 0.6553, 0.5363], ["O", 0.6706, 0.359, 0.8112], ["O", 0.9822, 0.9891, 0.4624], ["O", 0.0307, 0.4013, 0.4586], ["O", 0.2737, 0.0307, 0.7266], ["O", 0.1108, 0.5386, 0.517], ["O", 0.522, 0.5734, 0.8378], ["Si", 0.3527, 0.9863, 0.689], ["Ga", 0.9878, 0.8455, 0.6415], ["Si", 0.6342, 0.5625, 0.9396], ["O", 0.7103, 0.2623, 0.8962], ["Si", 0.0279, 0.3711, 0.8388], ["O", 0.2008, 0.9403, 0.4803], ["O", 0.8854, 0.7028, 0.879], ["O", 0.2941, 0.5014, 0.5629], ["Ga", 0.3465, 0.3686, 0.9176], ["O", 0.2851, 0.4292, 0.4874], ["O", 0.1907, 0.0566, 0.8047], ["O", 0.8682, 0.9492, 0.7489]]}, "definitions": "The barrier for holes is the channel's valence edge less the insulator's, and that for electrons is the insulator's conduction edge less the channel's. By our own rule, the glass's valence edge passes over one filled level for every 20 anions, which in oxides usually puts it 0.2 to 0.7 eV under the highest, and with nitrogen can put it further. Its conduction edge passes over up to as many empty levels that are spread over fewer than ten atoms.", "run_times": ["r²SCAN and HSE06 on the channel's crystal in our DFT code (8 atoms): 44 s on 16 vCPUs (Intel Xeon).", "melt, quench and vibrations of the glass with PET-MAD, 6 runs (116 atoms): 928 to 2,333 s each on 4 vCPUs (AMD EPYC, Intel Xeon).", "r²SCAN relaxation of the glass in our DFT code, 6 runs (116 atoms): 116 to 770 s each on 16 vCPUs (AMD EPYC, Intel Xeon).", "levels of the glass in our DFT code, once with HSE06 and twice with dielectric-dependent PBE0, 6 runs (116 atoms): 387 to 1,150 s each on 16 vCPUs (AMD EPYC, Intel Xeon).", "melt and quench of the insulator on the channel with PET-MAD, 10 runs (249 atoms): 586 to 1,186 s each on 16 vCPUs (Intel Xeon).", "r²SCAN relaxation of the stack in our DFT code, 10 runs (249 atoms): 223 to 527 s each on 16 vCPUs (AMD EPYC, Intel Xeon)."]}